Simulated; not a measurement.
{"formula": "Sn3SbAs2", "space_group": "Fmm2", "property": "electric field gradients and quadrupole couplings", "method": {"name": "r²SCAN+rVV10", "program": "dft", "known_error": "In our tests on 74 crystals, 83 quadrupole couplings of various elements lay typically 10% from the measured ones, and within 25% four times in five, though small ones can be far off."}, "notes": ["The gradients are for atoms at rest. Vzz is the tensor's principal value of largest size. A coupling is the size of eQVzz/h, for the isotope's tabulated quadrupole moment Q (Stone, IAEA, INDC(NDS)-0833, 2021). A site's number counts its element's sites in the structure's order.", "Spin–orbit coupling is left out, which can move the gradients at and beside Sn and Sb. In our tests it moved some heavy elements' by next to nothing, and Bi's in Bi₂Se₃ by over half."], "caution": "Some of these results are doubtful; see the notes after them.", "values": {"sites": {"Sn1": {"Vzz_1e21_V_per_m2": 7.25, "asymmetry": 0.17}, "Sn2": {"Vzz_1e21_V_per_m2": 5.88, "asymmetry": 0.6}, "Sb": {"Vzz_1e21_V_per_m2": -9.82, "asymmetry": 0.08, "isotope": "121Sb", "quadrupole_coupling_size_MHz": 129, "highest_NQR_line_MHz": 38.6}, "As": {"Vzz_1e21_V_per_m2": -4.84, "asymmetry": 0.41, "Vzz_axis": "towards a neighbouring Sn", "isotope": "75As", "quadrupole_coupling_size_MHz": 36.4, "highest_NQR_line_MHz": 18.7}}}, "structure": {"cell": {"a": 5.759, "b": 17.122, "c": 6.389}, "sites": [["Sn", "4a", 0, 0, 0], ["Sn", "8c", 0, 0.1726, 0.4673], ["Sb", "4a", 0, 0, 0.5514], ["As", "8c", 0, 0.1675, 0.0449]], "relaxed_in": "r²SCAN+rVV10", "starting_structure": "a calculated one from the Alexandria database"}, "ground_state": {"method": "r²SCAN+rVV10", "program": "dft", "energy_above_hull_meV_per_atom": 22, "magnetic_order": "none"}, "notes_on_the_results": {"notes": ["By Löwdin's projections, As's p orbital along the axis of Vzz holds 1.23 electrons, and the two across it 1.18 each on average. These counts move charge from anions to cations, so they compare only between sites with like neighbours, and to about 0.03 electron. In our tests an imbalance of under 0.2 electron followed the gradient poorly.", "At Sn1, Sn2 and Sb, a coarser mesh of k-points may change the gradient by up to a quarter, or by 0.04 × 10²¹ V/m² where it is small."]}, "run_times": {"this_property": ["r²SCAN+rVV10 single point with electric field gradients, 2 runs (6 atoms): 17 s (1,296 k-points) and 24 s (2,700 k-points) on 16 vCPUs (AMD EPYC).", "r²SCAN+rVV10 single point (6 atoms, 576 k-points): 31 s on 4 vCPUs (AMD EPYC).", "Together these used 13 vCPU-minutes."]}}